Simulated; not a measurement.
{"formula": "Cu(C3H4O3N)2·2H2O", "space_group": "P-1", "property": "electric field gradients and quadrupole couplings", "method": {"name": "r²SCAN+rVV10", "program": "dft", "known_error": "In our tests on 74 crystals, none a known magnet or with a U, 83 quadrupole couplings lay typically 10% from the measured ones, but small ones can be far off, and in four salts with nearly degenerate d orbitals Fe's Mössbauer splittings were mostly 1.6 to 3 times too large."}, "notes": ["The gradients are for atoms at rest. Vzz is the tensor's principal value of largest size. A coupling is the size of eQVzz/h, for the isotope's tabulated quadrupole moment Q (Stone, IAEA, INDC(NDS)-0833, 2021). A site's number counts its element's sites in the structure's order.", "The gradients are those of the magnetic state, whose order, uneven filling of the orbitals or slight distortion can give a site a gradient or an asymmetry that the structure's symmetry forbids. Where it makes a site's atoms differ, the largest is given. An NQR line leaves out the hyperfine field of that order, which would split it.", "Our tests had no ²H, and no ¹⁴N in a molecule. Where water or a CH₃, NH₃ or NH₄ group turns, a measured coupling is an average, and can be far smaller.", "The remaining notes are on the crystal's structure and ground state.", "Another structure of this formula may hold other molecules, as an isomer does, and then isn't a form of the same compound.", "r²SCAN binds monovalent Cu in oxides too weakly against divalent Cu and the metal, by about 0.1 eV for each Cu atom in our test against measurement. So it makes Cu₂O unstable against CuO and Cu, though the real one is stable.", "Without a U, the gap in r²SCAN+rVV10 of a compound with moments on an open d shell can be several times too narrow.", "r²SCAN+rVV10 can choose the wrong magnetic order, or give one to a crystal that really has none."], "caution": "Some of these results are doubtful; see the notes after them.", "structure": {"cell": {"a": 4.744, "b": 6.314, "c": 8.708, "alpha": 86.96, "beta": 89.33, "gamma": 72.67}, "sites": [["N", "2i", 0.1855, 0.9449, 0.7872], ["H", "2i", -0.0036, 0.7797, 0.483], ["H", "2i", 0.2661, 0.5476, 0.559], ["H", "2i", 0.3483, 0.6058, 0.163], ["H", "2i", 0.3612, 0.7969, 0.5117], ["H", "2i", 0.4327, 0.1394, 0.7779], ["H", "2i", 0.4266, 0.3127, 0.955], ["Cu", "1a", 0, 0, 0], ["C", "2i", 0.0898, 0.3054, 0.1926], ["C", "2i", 0.1068, 0.7983, 0.7153], ["C", "2i", 0.191, 0.7285, 0.5579], ["O", "2i", 0.1503, 0.2405, 0.0552], ["O", "2i", 0.1815, 0.4459, 0.2517], ["O", "2i", 0.3596, 0.0457, 0.7061], ["O", "2i", 0.4157, 0.7324, 0.1211]], "relaxed_in": "r²SCAN+rVV10", "starting_structure": "a measured one from the Crystallography Open Database"}, "values": {"sites": {"N": {"Vzz_1e21_V_per_m2": -8.46, "asymmetry": 0.84, "isotope": "14N", "quadrupole_coupling_size_MHz": 4.18, "highest_NQR_line_MHz": 4.01}, "H1": {"Vzz_1e21_V_per_m2": 2.71, "asymmetry": 0.03, "isotope": "2H", "quadrupole_coupling_size_MHz": 0.187, "highest_NQR_line_MHz": 0.142}, "H2": {"Vzz_1e21_V_per_m2": 2.82, "asymmetry": 0.04, "isotope": "2H", "quadrupole_coupling_size_MHz": 0.195, "highest_NQR_line_MHz": 0.148}, "H3": {"Vzz_1e21_V_per_m2": 2.79, "asymmetry": 0.12, "isotope": "2H", "quadrupole_coupling_size_MHz": 0.193, "highest_NQR_line_MHz": 0.15}, "H4": {"Vzz_1e21_V_per_m2": 2.81, "asymmetry": 0.03, "isotope": "2H", "quadrupole_coupling_size_MHz": 0.194, "highest_NQR_line_MHz": 0.147}, "H5": {"Vzz_1e21_V_per_m2": 2.21, "asymmetry": 0.27, "isotope": "2H", "quadrupole_coupling_size_MHz": 0.153, "highest_NQR_line_MHz": 0.125}, "H6": {"Vzz_1e21_V_per_m2": 3.43, "asymmetry": 0.08, "isotope": "2H", "quadrupole_coupling_size_MHz": 0.237, "highest_NQR_line_MHz": 0.183}, "Cu": {"Vzz_1e21_V_per_m2": -15.9, "asymmetry": 0.29, "Vzz_axis": "at 90° to its shortest bond (to O)", "isotope": "63Cu", "quadrupole_coupling_size_MHz": 84.6, "highest_NQR_line_MHz": 42.9}, "C1": {"Vzz_1e21_V_per_m2": 3.4, "asymmetry": 0.48}, "C2": {"Vzz_1e21_V_per_m2": 2.65, "asymmetry": 0.49}, "C3": {"Vzz_1e21_V_per_m2": 1.25, "asymmetry": 0.4}, "O1": {"Vzz_1e21_V_per_m2": 10.5, "asymmetry": 0.39, "isotope": "17O", "quadrupole_coupling_size_MHz": 6.49, "highest_NQR_line_MHz": 1.89}, "O2": {"Vzz_1e21_V_per_m2": -13.1, "asymmetry": 0.33, "isotope": "17O", "quadrupole_coupling_size_MHz": 8.14, "highest_NQR_line_MHz": 2.39}, "O3": {"Vzz_1e21_V_per_m2": 21.3, "asymmetry": 0.43, "isotope": "17O", "quadrupole_coupling_size_MHz": 13.2, "highest_NQR_line_MHz": 3.83}, "O4": {"Vzz_1e21_V_per_m2": -10.9, "asymmetry": 0.94, "isotope": "17O", "quadrupole_coupling_size_MHz": 6.73, "highest_NQR_line_MHz": 1.8}}}, "ground_state": {"method": "r²SCAN+rVV10", "program": "dft", "energy_above_hull_meV_per_atom": 250, "magnetic_order": "ferromagnetic", "kind_of_order_is_decided_in_this_method": false}, "notes_on_the_results": {"notes": ["By Löwdin's projections, Cu's d orbitals hold 9.29 electrons, and dxy + dx²−y² − (dxz + dyz)/2 − dz² is −0.60, with z along the axis of Vzz. These counts move charge from anions to cations, so they compare only between sites with like neighbours, and to about 0.03 electron. A positive imbalance makes Vzz more positive, but uneven p orbitals, which aren't counted, often outweigh it.", "Where the asymmetry is near 1, Vzz's sign and axis say little.", "The remaining notes are on the crystal's structure and ground state.", "Its volume ends 6% smaller than in the measured structure from which it began. The calculation leaves out thermal and zero-point expansion.", "Another structure of this formula, a measured one (COD 7203404) in space group Fdd2, lies 168 meV per atom below the crystal.", "The magnetic order is undecided, since the lowest states are too close to rank with confidence.", "The gap depends on the order: in r²SCAN+rVV10 and on the same k-points, another state, with opposed spins and no net moment, has a gap that is 0.08 eV wider."]}, "run_times": {"this_property": ["r²SCAN+rVV10 single point with electric field gradients (29 atoms, 168 k-points, spin-polarised): 35 s on 16 vCPUs (AMD EPYC).", "r²SCAN+rVV10 single point (29 atoms, 168 k-points, spin-polarised): 46 s on 16 vCPUs (AMD EPYC).", "Together these used 22 vCPU-minutes."]}}